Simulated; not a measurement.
{"formula": "LaPt3Ga4", "space_group": "P4/mmm", "property": "surface energy and work function", "of": {"face": "(0 0 1)", "termination": "half a plane of La, with Pt at 1.36 Å beneath it as cut"}, "method": {"name": "r²SCAN on a slab", "program": "dft", "known_error": "In our r²SCAN tests, work functions were 0.2 eV too low on average and up to 0.7 (37 faces of 16 crystals), and five elements' mean surface energies within 21% of measurement; compounds' are untested."}, "notes": ["The surface stress is rough: in our test on one face of a metal, it went from 0.8 to 1.9 N/m with the mesh and the thickness.", "The cut leaves half of one plane on each side, and a face that ends in a whole plane can have very different values.", "The cut breaks 22.2 La–Ga (3.48 Å), 22.2 La–Pt (3.29 Å) and 5.6 Pt–Pt (2.72 Å) bonds per nm², for the two new faces together.", "The slab is bare and stoichiometric. A learned potential (PET-OMat) chose its cut and starting positions, from which r²SCAN relaxed it. A reconstruction may have been missed, and no other thickness was tried.", "The values leave out spin–orbit coupling."], "structure": {"cell": {"a": 4.243, "c": 8.409}, "sites": [["La", "1a", 0, 0, 0], ["Pt", "1b", 0, 0, 0.5], ["Pt", "2h", 0.5, 0.5, 0.1617], ["Ga", "4i", 0, 0.5, 0.3279]], "relaxed_in": "r²SCAN", "starting_structure": "a calculated one from the Alexandria database", "slab": {"atoms": 32, "thickness_A": 16.8, "surface_cell": {"a": 6.0, "b": 6.0, "gamma": 90.0}}}, "values": {"surface_energy_J_per_m2": 1.31, "work_function_eV": 2.25, "tensile_surface_stress_averaged_over_directions_N_per_m": -0.9, "outer_atoms_move_out_from_slab_middle_A": {"La": -0.62}}, "ground_state": {"method": "r²SCAN", "program": "dft", "energy_above_hull_meV_per_atom": 31, "magnetic_order": "none"}, "notes_on_the_results": {"notes": ["Another cut of this face gives 1.41 J/m², as the mean of its two sides."]}, "run_times": {"this_property": ["The learned potential PET-OMat, first guess at the structure, which DFT may not use (8 atoms): 9 s on 4 vCPUs (AMD EPYC).", "The learned potential PET-OMat, screening and relaxations of candidate slabs, 3 runs (at most 112 atoms): from 29 s (1 face) to 4.3 min (12 faces) on 16 vCPUs, summing to 5.3 min.", "r²SCAN relaxation in a fixed cell, 5 runs (cell with vacuum): from 19 s to 81 s (both of those: 32 atoms, 36 k-points, 5 steps) on 16 vCPUs, summing to 3.4 min.", "r²SCAN single point, 6 runs: from 19 s (16 atoms, 648 k-points) to 99 s (32 atoms, 65 k-points, cell with vacuum) on 16 vCPUs (Intel Xeon), summing to 5.2 min.", "r²SCAN single point, 3 runs (8 atoms): from 28 s (1,352 k-points) to 69 s (1,430 k-points) on 4 vCPUs (Intel Xeon), summing to 2.4 min.", "Together these used 3.9 vCPU-hours.", "These runs were for 5 cuts of its faces together."]}}